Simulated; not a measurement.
{"formula": "ZrC", "space_group": "Fm-3m", "property": "sound speeds, the Debye temperature, and rough estimates of the thermal conductivity", "method": {"name": "Christoffel's equation for sound, starting from the crystal as relaxed in MS2", "program": "VASP 6.6.1", "run_in": "MS2", "by_quantity": ["Debye temperature, longitudinal speed of sound, transverse speed of sound: MS2, from the elastic constants"], "in_general": "The elastic constants, from strained cells in the ground state's own method, give the speeds and the Debye temperature. Cahill's model gives the conductivity of a glass, and Slack's formula a rough one for the crystal, with no scattering calculated and the anharmonicity guessed from Poisson's ratio. In our test on 51 measured crystals, with r²SCAN's elastic constants, Slack's was typically off by a factor of 2.6, either way. The ground state's own program gives the stresses. Our own scripts fit the elastic constants to them, and apply the published formulas."}, "structure": {"cell": {"a": 4.697}, "sites": [["Zr", "4a", 0, 0, 0], ["C", "4b", 0.5, 0.5, 0.5]], "relaxed_in": "MS2", "starting_structure": "a measured one from the Crystallography Open Database"}, "values": {"longitudinal_sound_speed_of_a_polycrystal_in_km/s": 8.39, "shear_sound_speed_of_a_polycrystal_in_km/s": 5.13, "Debye_mean_of_the_sound_speeds_in_km/s": 5.66, "highest_sound_speed_in_any_direction_in_km/s": 8.64, "lowest_sound_speed_in_any_direction_in_km/s": 4.93, "acoustic_impedance_of_a_polycrystal_in_MRayl": 55.5, "Debye_temperature_from_the_elastic_constants_in_K": 718, "least_lattice_thermal_conductivity_at_300_K_by_Cahill's_model_in_W/(m_K)": 1.4, "lattice_thermal_conductivity_at_300_K_by_Slack's_formula_in_W/(m_K)": null}, "notes_on_the_results": {"notes": ["Sound, from the elastic constants by VASP's MS2: in a polycrystal 8.39 km/s lengthwise and 5.13 in shear, from a bulk modulus of 233 GPa, a shear modulus of 174 GPa and a density of 6.62 g/cm³. Its acoustic impedance is 55.5 MRayl.", "The three waves' speeds in km/s are 8.64, 4.93 and 4.93 along a. Over all directions they range from 4.93 to 8.64.", "Debye temperature: 718 K, from a mean speed of 5.66 km/s, which is over the single crystal's directions and weights the slowest waves most.", "Cahill's model gives 1.40 W/(m K) at 300 K for the conductivity that its lattice would have as a glass, which is roughly the least that it could have.", "In MS2 it is a metal, whose electrons carry and scatter heat, so Slack's estimate is left out."]}, "run_times": {"this_calculation": ["The learned potential PET-OMat, finite-difference Hessian to precondition DFT's relaxation, 2 runs (2 atoms): 1 s each on 4 vCPUs (AMD EPYC).", "VASP, MS2 relaxation in a fixed cell for the elastic constants, 2 runs (2 atoms, 25×25×25 k-mesh, 1 step): 1.8 to 2.5 min each on 16 vCPUs (AMD EPYC).", "Together these used 70 vCPU-minutes."]}}